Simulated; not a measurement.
{"material": "amorphous SiO₂/largely crystalline HfO₂ with an oxide layer of 50% Al and 50% Sn", "family": "dipole layers between amorphous silica and largely crystalline hafnia", "design": {"dopant": "Al", "codopant": "Sn", "share": 50}, "added_cations_1e14_per_cm2": {"Al": 3.63, "Sn": 3.63}, "method": "Learned potentials made this structure. NEP89 quenched the two films, and PET-MAD relaxed them, and then, with every mass set to 25 u, melted the middle of the stack at 5000 K, held it at 3200 K for 4.5 ps, cooled it to 1400 K in 9 ps and then to 100 K, and relaxed it. r²SCAN at 500 eV (PAW, Γ point, dipole correction) then relaxed it for up to 12 steps, towards 0.12 eV/Å. Atoms tagged 0 stayed where the potentials put them, and those tagged 2 moved as one body. The undoped stacks' and crystalline oxides' values were calculated beforehand in the DFT code, with the same PAW files. A threshold shift is the vacuum step of a blank, which is the same stack with a layer of HfO₂, less this stack's.", "check_against_measurements": "This method missed its check: for six elements, differences between mean shifts were 0.32 V off, where 0.25 was allowed and predicting no change gives 0.44. That supports a large change's direction, and not its size. The other quantities are unchecked. Measured with Al alone, in other stacks: +40 mV for each 10¹⁴/cm² (Suarez-Segovia et al., IEEE Electron Device Letters), and +0.12 V for 0.56 nm of its oxide (Zheng et al., IEEE Transactions on Electron Devices, 2022). No measured shift was compared for Sn.", "limits": "There is no silicon channel, gate metal or fixed charge, and the layer was put at the interface by hand. The potentials have no explicit long-range electrostatics. PET-MAD's energies favour large dipoles more than r²SCAN's do, so it probably exaggerates differences between layers. The slab's free faces can set its gap. The melt's height is fixed by an assumed volume for each oxide, which the added thickness mostly repeats.", "note": "This is one small glass. Its step scatters from glass to glass by 0.6 to 1.2 V, depending on the layer, so only the mean of many is a prediction. A state's shares are as the DFT code divides it among the atoms, and another division would give other shares.", "zero_of_the_shifts": "The blank only adds HfO₂ to HfO₂, which should shift nothing, yet its vacuum step lies 0.26 ± 0.05 V from that of the stack with no layer, for an unknown cause. So the zero of these shifts is unsure by about that much, and those from the blank were mostly more negative than the measured ones.", "threshold_shift_of_all_cells_V": {"mean": 0.034, "standard_error": 0.079, "cells": 118, "mean_from_the_stack_with_no_layer": 0.298}, "r2SCAN": {"vacuum_step_hafnia_less_silica_eV": -1.76, "slab_gap_eV": 2.093, "highest_filled_state_shares": {"O": 0.96, "Si": 0.01, "Hf": 0.0, "Al": 0.01, "Sn": 0.01}, "lowest_empty_state_shares": {"O": 0.53, "Si": 0.0, "Hf": 0.03, "Al": 0.01, "Sn": 0.43}, "threshold_shift_V": 0.615, "largest_force_left_eV_per_angstrom": 0.647, "dopants": {"Al": {"effective_coordination_number": 4.1, "oxygen_bond_angstrom": 1.781, "share_of_its_oxygens_on_Si": 0.5, "share_of_its_oxygens_on_Hf": 0.5}, "Sn": {"effective_coordination_number": 4.83, "oxygen_bond_angstrom": 2.022, "share_of_its_oxygens_on_Si": 0.35, "share_of_its_oxygens_on_Hf": 0.53}}, "Si_O_Si_bridges": 40, "oxygens_on_one_Si": 15, "O_O_bonds": 0}, "structure_from_the_learned_potentials": {"cell_angstrom": [10.5, 10.5, 29.0], "elements": "O O O O O O O O O Si O O Si Si O Si Si Si O O O O O O O Si O O O O O Si O O O O O O O O O O Si Si Si O Si O O O Si O O O Si Si O O Si Si Si O Si O Si Si O O Si O Si Si O Hf O O Hf Hf Hf O O Hf Hf O O O O Hf O O O O Hf Hf Hf Hf Hf O O O O Hf Hf O O O Hf O Hf O O O Hf Hf O O Hf O O Hf O Hf O O O Hf Hf O O O O O O Hf O O O O O O O O O O O Al O O O O O O O Sn Sn O Al O Sn O Al O Al O Sn O", "tags": "0110111011010100010100100010011100100001110011011111110100010000010011112111221212211112112211111122211222221222112122222212122111112212221211111111111111111111111111", "positions_angstrom": [[2.528, 2.356, 7.833], [9.592, 9.744, 13.87], [9.415, 9.836, 11.03], [9.384, 2.866, 5.56], [1.959, 5.747, 10.406], [1.138, 1.958, 10.06], [6.995, 2.658, 14.363], [5.701, 1.542, 8.219], [5.655, 4.021, 9.156], [1.758, 7.293, 10.01], [9.777, 0.232, 5.83], [10.443, 7.687, 10.147], [1.121, 2.605, 8.607], [9.339, 0.088, 12.516], [4.651, 5.591, 5.291], [5.046, 5.304, 8.445], [5.757, 1.38, 6.606], [9.196, 8.944, 9.739], [10.267, 6.33, 7.646], [5.128, 5.398, 18.255], [6.161, 8.542, 7.948], [0.676, 4.146, 8.451], [8.357, 8.635, 16.891], [8.3, 8.687, 6.279], [2.06, 7.514, 8.431], [2.782, 2.344, 6.215], [10.432, 1.296, 12.336], [6.246, 7.569, 5.505], [6.214, 5.723, 7.413], [5.373, 8.734, 10.658], [7.806, 8.089, 9.737], [9.671, 6.389, 11.149], [2.756, 3.814, 5.527], [6.211, 10.37, 6.131], [4.178, 2.419, 10.338], [10.495, 1.789, 7.766], [9.468, 9.701, 8.285], [2.093, 6.323, 6.122], [4.251, 1.66, 5.993], [2.675, 8.201, 10.907], [2.488, 1.892, 12.351], [3.578, 0.03, 10.924], [6.706, 8.83, 6.451], [8.045, 3.649, 6.147], [3.969, 9.068, 11.459], [3.033, 5.093, 12.747], [3.29, 5.213, 6.109], [0.393, 6.22, 12.198], [4.012, 8.993, 13.036], [5.218, 6.588, 9.452], [1.64, 5.167, 11.964], [6.804, 1.87, 10.4], [3.209, 8.218, 19.19], [8.394, 6.641, 12.018], [1.117, 7.121, 7.16], [3.872, 1.458, 11.609], [1.428, 1.684, 5.566], [7.371, 4.934, 5.319], [9.78, 4.975, 8.412], [1.06, 2.198, 11.665], [6.162, 5.963, 5.808], [6.855, 2.518, 6.17], [9.676, 9.382, 6.714], [8.59, 4.231, 7.587], [10.389, 1.69, 6.134], [6.143, 7.963, 9.472], [3.717, 4.89, 7.64], [0.492, 8.458, 6.469], [5.756, 6.589, 15.181], [9.388, 5.34, 9.932], [5.606, 2.459, 9.548], [10.169, 5.245, 14.948], [3.501, 9.211, 23.709], [3.353, 4.289, 18.289], [10.463, 5.576, 20.072], [2.561, 3.744, 16.535], [1.752, 2.81, 23.279], [1.753, 8.06, 23.277], [0.007, 4.539, 18.152], [7.004, 6.77, 23.646], [6.955, 0.279, 15.904], [3.501, 5.396, 22.178], [5.252, 8.059, 23.278], [8.992, 3.423, 18.818], [7.005, 5.677, 20.003], [4.299, 5.948, 15.568], [7.271, 4.086, 11.881], [0.006, 0.146, 22.178], [0.033, 8.138, 19.48], [8.924, 4.555, 14.073], [0.0, 3.961, 23.702], [5.251, 9.526, 21.889], [1.878, 1.43, 19.52], [5.147, 1.663, 19.497], [5.275, 6.963, 19.473], [5.73, 1.978, 15.808], [6.892, 4.264, 18.265], [8.857, 6.0, 17.969], [0.003, 6.772, 23.645], [3.504, 1.521, 23.651], [1.753, 4.275, 21.887], [6.98, 9.659, 18.094], [8.838, 10.411, 15.655], [8.755, 9.53, 21.885], [1.755, 1.548, 21.697], [8.756, 6.801, 21.691], [8.752, 2.808, 23.272], [0.003, 9.213, 23.703], [8.662, 1.592, 19.523], [7.0, 3.959, 23.698], [5.249, 1.547, 21.691], [7.004, 1.52, 23.642], [8.874, 7.094, 19.658], [1.69, 7.016, 19.609], [5.252, 6.798, 21.694], [5.249, 0.329, 17.971], [5.251, 2.809, 23.272], [8.752, 4.278, 21.884], [8.758, 1.55, 21.689], [0.002, 5.395, 22.177], [1.755, 6.797, 21.694], [7.003, 0.143, 22.176], [0.008, 0.75, 20.04], [3.502, 3.962, 23.705], [1.269, 3.152, 18.75], [7.002, 5.395, 22.177], [3.502, 0.144, 22.183], [7.373, 3.218, 16.659], [8.623, 0.459, 17.916], [5.673, 8.196, 15.122], [3.515, 2.86, 19.717], [3.55, 0.338, 20.124], [1.755, 9.524, 21.885], [8.754, 8.062, 23.274], [6.982, 0.325, 19.989], [3.502, 6.77, 23.649], [0.003, 1.52, 23.649], [5.25, 4.276, 21.883], [3.462, 5.736, 20.078], [7.003, 9.211, 23.702], [6.793, 2.835, 19.673], [6.873, 6.151, 16.326], [1.724, 5.758, 18.064], [9.946, 4.207, 16.227], [5.061, 1.457, 12.662], [8.52, 3.161, 15.294], [9.453, 1.692, 15.372], [0.82, 3.776, 11.832], [7.868, 0.644, 12.702], [4.17, 2.917, 14.831], [3.041, 8.822, 15.932], [2.379, 0.594, 17.724], [9.702, 6.716, 15.35], [3.123, 4.638, 14.735], [6.848, 2.268, 12.361], [4.368, 0.435, 15.376], [4.31, 9.214, 14.746], [5.363, 8.299, 17.94], [3.658, 9.477, 17.656], [6.291, 5.968, 13.807], [7.631, 5.351, 12.964], [5.091, 2.95, 17.691], [8.417, 6.941, 16.491], [1.158, 5.058, 14.424], [2.476, 1.508, 15.535], [7.214, 8.198, 19.538]]}, "structure_after_r2SCAN": {"cell_angstrom": [10.5, 10.5, 29.0], "elements": "O O O O O O O O O Si O O Si Si O Si Si Si O O O O O O O Si O O O O O Si O O O O O O O O O O Si Si Si O Si O O O Si O O O Si Si O O Si Si Si O Si O Si Si O O Si O Si Si O Hf O O Hf Hf Hf O O Hf Hf O O O O Hf O O O O Hf Hf Hf Hf Hf O O O O Hf Hf O O O Hf O Hf O O O Hf Hf O O Hf O O Hf O Hf O O O Hf Hf O O O O O O Hf O O O O O O O O O O O Al O O O O O O O Sn Sn O Al O Sn O Al O Al O Sn O", "tags": "0110111011010100010100100010011100100001110011011111110100010000010011112111221212211112112211111122211222221222112122222212122111112212221211111111111111111111111111", "positions_angstrom": [[2.528, 2.356, 7.833], [9.752, 9.79, 13.819], [9.269, 9.929, 11.012], [9.384, 2.866, 5.56], [1.874, 5.825, 10.378], [1.224, 2.008, 10.079], [7.017, 2.905, 14.254], [5.701, 1.542, 8.219], [5.695, 4.02, 9.129], [1.678, 7.369, 9.987], [9.777, 0.232, 5.83], [10.361, 7.754, 10.14], [1.121, 2.605, 8.607], [9.405, 0.144, 12.492], [4.651, 5.591, 5.291], [5.046, 5.304, 8.445], [5.757, 1.38, 6.606], [9.127, 8.988, 9.726], [10.267, 6.33, 7.646], [5.12, 5.53, 18.232], [6.161, 8.542, 7.948], [0.676, 4.146, 8.451], [8.244, 8.985, 16.701], [8.3, 8.687, 6.279], [2.06, 7.514, 8.431], [2.782, 2.344, 6.215], [10.492, 1.33, 12.268], [6.246, 7.569, 5.505], [6.214, 5.723, 7.413], [5.262, 8.749, 10.643], [7.745, 8.134, 9.758], [9.565, 6.444, 11.108], [2.756, 3.814, 5.527], [6.211, 10.37, 6.131], [4.307, 2.471, 10.432], [10.495, 1.789, 7.766], [9.468, 9.701, 8.285], [2.093, 6.323, 6.122], [4.251, 1.66, 5.993], [2.511, 8.337, 10.915], [2.55, 2.009, 12.411], [3.583, 0.131, 10.988], [6.706, 8.83, 6.451], [8.045, 3.649, 6.147], [3.871, 9.123, 11.448], [2.943, 5.289, 12.692], [3.29, 5.213, 6.109], [0.274, 6.268, 12.17], [3.881, 9.054, 13.035], [5.185, 6.591, 9.455], [1.545, 5.265, 11.907], [6.898, 1.842, 10.374], [3.155, 8.539, 19.204], [8.283, 6.726, 11.965], [1.117, 7.121, 7.16], [3.934, 1.532, 11.692], [1.428, 1.684, 5.566], [7.371, 4.934, 5.319], [9.78, 4.975, 8.412], [1.138, 2.264, 11.668], [6.162, 5.963, 5.808], [6.855, 2.518, 6.17], [9.676, 9.382, 6.714], [8.59, 4.231, 7.587], [10.389, 1.69, 6.134], [6.082, 7.98, 9.471], [3.717, 4.89, 7.64], [0.492, 8.458, 6.469], [5.656, 6.76, 15.17], [9.349, 5.361, 9.922], [5.675, 2.467, 9.539], [10.048, 5.516, 14.871], [3.409, 9.575, 23.623], [3.286, 4.615, 18.284], [10.403, 5.932, 19.955], [2.244, 4.02, 16.421], [1.66, 3.174, 23.192], [1.661, 8.423, 23.19], [-0.013, 4.879, 18.074], [6.912, 7.134, 23.559], [6.744, 0.529, 15.798], [3.409, 5.759, 22.092], [5.16, 8.422, 23.191], [8.943, 3.793, 18.745], [6.978, 6.047, 19.906], [4.219, 6.072, 15.605], [7.163, 4.172, 11.828], [-0.086, 0.509, 22.092], [-0.013, 8.49, 19.349], [8.858, 4.756, 13.999], [-0.092, 4.325, 23.616], [5.159, 9.89, 21.803], [1.755, 1.786, 19.523], [5.057, 1.96, 19.425], [5.206, 7.199, 19.405], [5.748, 2.247, 15.602], [7.059, 4.776, 18.125], [8.789, 6.357, 17.892], [-0.089, 7.135, 23.559], [3.412, 1.885, 23.565], [1.661, 4.638, 21.801], [6.902, 9.975, 18.01], [8.642, 10.661, 15.351], [8.663, 9.893, 21.799], [1.662, 1.912, 21.611], [8.664, 7.164, 21.605], [8.66, 3.172, 23.185], [-0.089, 9.577, 23.617], [8.523, 1.938, 19.412], [6.908, 4.323, 23.612], [5.157, 1.91, 21.605], [6.912, 1.883, 23.556], [8.827, 7.48, 19.602], [1.601, 7.352, 19.535], [5.16, 7.161, 21.607], [5.117, 0.513, 17.974], [5.159, 3.173, 23.186], [8.66, 4.642, 21.798], [8.666, 1.914, 21.603], [-0.09, 5.758, 22.09], [1.663, 7.16, 21.607], [6.911, 0.507, 22.09], [-0.106, 1.11, 19.925], [3.41, 4.326, 23.618], [1.235, 3.5, 18.694], [6.909, 5.759, 22.09], [3.41, 0.508, 22.096], [7.179, 3.5, 16.559], [8.444, 0.818, 17.809], [5.526, 8.358, 15.074], [3.462, 3.221, 19.695], [3.409, 0.681, 20.014], [1.663, 9.887, 21.799], [8.662, 8.425, 23.187], [6.867, 0.71, 19.908], [3.41, 7.134, 23.562], [-0.089, 1.884, 23.562], [5.158, 4.64, 21.796], [3.387, 6.043, 19.954], [6.911, 9.575, 23.616], [6.629, 3.203, 19.313], [6.802, 6.396, 16.342], [1.697, 6.074, 17.973], [9.795, 4.498, 16.182], [5.148, 1.507, 12.747], [8.484, 3.405, 15.273], [9.404, 1.914, 15.35], [0.811, 3.826, 11.87], [7.993, 0.774, 13.012], [3.99, 3.151, 14.722], [2.925, 8.958, 15.985], [2.242, 0.896, 17.637], [9.564, 6.981, 15.253], [2.99, 4.917, 14.627], [6.924, 2.317, 12.289], [4.147, 0.659, 15.351], [4.119, 9.353, 14.73], [5.303, 8.483, 17.876], [3.606, 9.681, 17.639], [6.204, 6.065, 13.839], [7.506, 5.451, 12.904], [4.543, 2.932, 17.374], [8.322, 7.284, 16.392], [1.061, 5.376, 14.429], [2.912, 2.09, 16.157], [7.191, 8.572, 19.449]]}, "run_times": ["melt and quench of 2 cells with the learned potential PET-MAD, 64 runs (166 atoms): 2,218 to 4,771 s each on 4 vCPUs (AMD EPYC, Intel Xeon).", "r²SCAN relaxation, 128 runs (166 atoms): 93 to 1,556 s each on 16 vCPUs (AMD EPYC, Intel Xeon).", "HSE06 single point, 4 runs (166 atoms): 420 to 564 s each on 16 vCPUs (AMD EPYC)."]}